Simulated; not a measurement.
{"formula": "Y2FeGe2", "space_group": "C2/m", "property": "altermagnetism and spin splitting", "method": {"name": "r²SCAN", "program": "dft", "known_error": "Its classing of a given order agreed with a second analysis for all 137 antiferromagnets in our tests, so it is as sure as the calculated order and structure."}, "notes": ["In the calculated order, spins are opposed in half of the Fe–Fe pairs at 3.31 Å and in all at 4.22 Å. The real crystal's pattern can be another.", "The remaining notes are on the crystal's structure and ground state.", "r²SCAN puts the magnetic metals Cr, Fe and Co too low in energy beside many of their compounds, so one that has been made can seem unstable, most of all where that element is among its competing phases.", "r²SCAN can give a metal moments that are too large, or that the real one lacks, and can choose the wrong order."], "caution": "The crystal's structure or ground state is in some doubt; see the notes after the results.", "structure": {"cell": {"a": 10.72, "b": 4.22, "c": 10.243, "beta": 118.34}, "sites": [["Y", "4i", 0.0021, 0, 0.3295], ["Y", "4i", 0.1862, 0, 0.1067], ["Fe", "4i", 0.2777, 0, 0.6353], ["Ge", "4i", 0.3477, 0, 0.4312], ["Ge", "4i", 0.4873, 0, 0.1232]], "relaxed_in": "r²SCAN", "starting_structure": "a calculated one from the Open Quantum Materials Database"}, "values": {"is_altermagnet": false, "largest_spin_moment_within_a_sphere_μB": 2.61}, "ground_state": {"method": "r²SCAN", "program": "dft", "energy_above_hull_meV_per_atom": 56, "magnetic_order": "antiferromagnetic"}, "notes_on_the_results": {"notes": ["It isn't an altermagnet, since a translation takes one spin's atoms to the other's, which makes the two spins' bands the same at every k-point. None of the orders that were searched is one.", "The remaining notes are on the crystal's structure and ground state.", "In its magnetic order, a distortion shifts atoms by up to 0.04 Å, which is averaged out in the structure that is given."]}}